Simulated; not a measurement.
{"formula": "Ni2TiSi", "space_group": "P6_3/mmc", "property": "electric field gradients and quadrupole couplings", "method": {"name": "r²SCAN", "program": "our DFT code", "known_error": "In our tests on 74 crystals, 83 quadrupole couplings of various elements lay typically 10% from the measured ones, and within 25% four times in five, though small ones can be far off."}, "notes": ["The gradients are for atoms at rest. Vzz is the tensor's principal value of largest size. A coupling is the size of eQVzz/h, for the isotope's tabulated quadrupole moment Q (Stone, IAEA, INDC(NDS)-0833, 2021).", "The gradient at Ni is less sure than the known error says. In our repeats of gradients over 0.3 × 10²¹ V/m² that passed our other checks, our DFT code's and VASP's sizes differed by over a quarter at 17 of 48 sites of Ni and 12 of 44 of Ir, against 4% of all others."], "caution": "Some of these results are doubtful; see the notes after them.", "structure": {"cell": {"a": 3.864, "c": 7.641}, "sites": [["Ni", "4f", "1/3", "2/3", 0.584], ["Ti", "2c", "1/3", "2/3", 0.25], ["Si", "2a", 0, 0, 0]], "relaxed_in": "r²SCAN", "starting_structure": "a calculated one from the Alexandria database"}, "values": {"sites": {"Ni": {"Vzz_1e21_V_per_m2": -0.42, "asymmetry": 0.0, "isotope": "61Ni", "quadrupole_coupling_size_MHz": 1.66, "highest_NQR_line_MHz": 0.83}, "Ti": {"Vzz_1e21_V_per_m2": -3.25, "asymmetry": 0.0, "Vzz_axis": "along c (towards a neighbouring Ni)", "isotope": "49Ti", "quadrupole_coupling_size_MHz": 19.4, "highest_NQR_line_MHz": 4.16}, "Si": {"Vzz_1e21_V_per_m2": 5.25, "asymmetry": 0.0}}}, "ground_state": {"method": "r²SCAN", "program": "our DFT code", "energy_above_hull_meV_per_atom": 43, "magnetic_order": "none"}, "notes_on_the_results": {"notes": ["At Ni and Si, a coarser mesh of k-points may change the gradient by up to a quarter, or by 0.04 × 10²¹ V/m² where it is small."]}, "run_times": {"this_property": ["Our DFT code, r²SCAN single point with electric field gradients (8 atoms, 4,851 k-points): 16 s on 16 vCPUs (AMD EPYC).", "Our DFT code, r²SCAN single point with electric field gradients (8 atoms, 2,601 k-points): 26 s on 4 vCPUs (AMD EPYC).", "Together these used 6.0 vCPU-minutes."]}}